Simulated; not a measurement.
{"formula": "MnFeAl2", "space_group": "P4/mmm", "property": "magnetocrystalline anisotropy and orbital moments", "method": {"name": "r²SCAN with spin–orbit coupling, in the projected form, by second variation, summed by tetrahedra", "program": "dft", "known_error": "On 20 ferromagnetic metals in our tests, given their measured structures and orders, it had the measured easy direction for 16 and the anisotropy constant within a factor of two for 10, but another order can reverse its sign. r²SCAN has no unique form for spins that can tilt. On 60 random magnets with small cells, in the DFT code but with smearing, older PAW data and coarser k-meshes, the spin–orbit part in its multicollinear form, which we trust less, differed from the projected form's by a median of 21%, and had the other sign for 6. In the projected form, second variation came within 10% of self-consistent runs for 56 of the 58 of those that had both."}, "notes": ["These values belong to the calculated collinear order, which may well not be the real one, and another order would have others.", "The anisotropy is for 0 K, and includes the dipolar energy. We haven't tested the orbital moments against measurements.", "The remaining notes are on the crystal's structure and ground state.", "r²SCAN can give a metal moments that are too large, or that the real one lacks, and can choose the wrong order."], "values": {"anisotropy_constant_MJ_per_m3": -0.3, "anisotropy_energy_meV_per_magnetic_atom": -0.049, "easy_plane_at_right_angles_to": "c", "direction_is_clear_of_the_k_point_error": true, "orbital_moments_μB": {"spins along c": {"Mn": 0.02, "Fe": 0.047}, "spins along a": {"Mn": 0.015, "Fe": 0.047}}}, "structure": {"cell": {"a": 3.812, "c": 3.677}, "sites": [["Mn", "1a", 0, 0, 0], ["Fe", "1c", 0.5, 0.5, 0], ["Al", "2e", 0, 0.5, 0.5]], "relaxed_in": "r²SCAN", "starting_structure": "a calculated one from the Alexandria database"}, "ground_state": {"method": "r²SCAN", "program": "dft", "energy_above_hull_meV_per_atom": 0, "magnetic_order": "antiferromagnetic"}, "notes_on_the_results": {"notes": ["In the calculated order, spins are parallel out to 2.70 Å, and opposed in all of the Fe–Fe pairs at 3.68 Å and in all of the Mn–Mn pairs at 3.68 Å. The real crystal's pattern can be another.", "Spin–orbit coupling is added to the collinear state by second variation. In r²SCAN the spin moments within atomic spheres are Mn ±3.17, Fe ±2.55 μB. The magnetic atoms are taken to be those of Mn and Fe.", "The spins lie in the plane at right angles to c. Along c they cost 0.049 meV per magnetic atom more, so K = −0.297 MJ/m³, to within about 0.012 from the k-points and how they are summed.", "In meV per magnetic atom, the energy along a less that along c is made of +0.092 from spin–orbit coupling in second variation with smearing, +0.000 from removing the smearing and −0.142 from the dipolar fields between the atoms (without a sample's shape). Half the change in each element's spin–orbit energy is Mn +0.049, Fe +0.043, Al −0.002. That splits what two elements cause together equally between them, and would add up to the first part if second order were exact.", "Orbital moments are means over a site's atoms, projected on orthogonalised (Löwdin) atomic orbitals, in second variation, and positive where parallel to the atom's spin.", "The dipolar part is summed over the spin density of the run without spin–orbit coupling. It leaves out each atom's field on itself, taking an atom to be all the points that lie nearest to it. With touching spheres as the atoms, it would be −0.141 meV per magnetic atom, in place of −0.142.", "In its projected form, r²SCAN sees the spin density only along the direction that is being tested, so a tilt of the spins away from that direction has no exchange field.", "The finest k-mesh has 3,456 points. The directions' energies are summed on it by tetrahedra, which have no smearing but converge more slowly with the k-mesh. The density, the spin and orbital moments and the elements' shares have a Gaussian smearing of 0.1 eV. The PAW data and the cutoff, of 561 eV, are the defaults of the DFT code."]}, "run_times": {"this_property": ["r²SCAN single point (8 atoms, 432 k-points, spin-polarised): 11 s on 4 vCPUs (Intel Xeon).", "NumPy and SciPy, dipolar sum over the spin density: 3 s on 4 vCPUs (Intel Xeon).", "r²SCAN single point with force-theorem magnetic anisotropy, continued from the converged state (8 atoms, 432 k-points, 3,456-point k-mesh for the non-self-consistent bands, spin-polarised): 2.0 min on 4 vCPUs (Intel Xeon).", "Together these used 8.9 vCPU-minutes."]}}